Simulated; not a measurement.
{"formula": "La4SbAs2Te", "space_group": "P2/m", "property": "relaxed structure and formation energy", "method": {"name": "r²SCAN+rVV10", "program": "dft"}, "notes": ["A learned potential took the relaxation's first steps, and DFT finished it. No distortion of lower symmetry was looked for, except any that an order of spins or orbitals brings, so the crystal may be unstable against one.", "The values with spin–orbit coupling rest on a further run, with no atom moved. All the others leave it out.", "The hull is built from a list of measured and predicted phases of these elements, in the same method. Most of those were relaxed by a learned potential and then loosely by DFT, which in a few left the potential's cell as it was.", "The states at the Fermi level are averaged over about 0.1 eV.", "A label such as La1 counts that element's sites, in the structure's order.", "The formation energy is relative to double hcp La, rhombohedral Sb, grey As and trigonal Te.", "Our list of phases has no other structure of this formula, so none was compared."], "values": {"formation_energy_eV_per_atom": -1.8, "energy_above_hull_meV_per_atom": 4, "cohesive_energy_eV_per_atom": 5.34, "band_gap_eV": 0.0, "states_at_fermi_level_per_eV_per_atom": 0.29, "unenhanced_sommerfeld_coefficient_mJ_per_K2_per_mol_of_atoms": 0.68, "density_g_per_cm3": 6.25, "volume_Å3_per_atom": 31.72, "magnetic_order": "none", "formation_energy_with_spin_orbit_eV_per_atom": -1.801, "band_gap_with_spin_orbit_eV": 0.0, "states_at_fermi_level_with_spin_orbit_per_eV_per_atom": 0.29, "dimensions_of_bonding": 3, "is_polar": false, "nearest_neighbours_Å": {"La–As": 3.07, "La–Sb": 3.23, "La–Te": 3.26}, "neighbours": {"La1": "3 As (2 at 3.07 and 1 at 3.10 Å), 1 Sb at 3.23 Å and 2 Te at 3.27 Å", "La2": "3 As (1 at 3.07 and 2 at 3.10 Å), 2 Sb at 3.24 Å and 1 Te at 3.26 Å [LaAs₃Te, with angles of 90, 92 and 177°]", "Sb": "6 La (2 at 3.23 and 4 at 3.24 Å) [octahedron, angles 86 to 94°]", "As1": "6 La at 3.07 Å", "As2": "6 La at 3.10 Å", "Te": "6 La (2 at 3.26 and 4 at 3.27 Å)"}, "lowest_mixture_of_other_formulas": [{"formula": "La3As2Te", "space_group": "P-3m1", "share_of_atoms": 0.45, "formation_energy_eV_per_atom": -1.896, "structure_is_from": "OQMD"}, {"formula": "La6Sb5Te", "space_group": "C2/m", "share_of_atoms": 0.3, "formation_energy_eV_per_atom": -1.609, "structure_is_from": "Alexandria"}, {"formula": "La5As4Te", "space_group": "C2/m", "share_of_atoms": 0.25, "formation_energy_eV_per_atom": -1.876, "structure_is_by_analogy": true}], "energy_above_that_mixture_meV_per_atom": 4}, "structure": {"cell": {"a": 7.719, "b": 4.458, "c": 7.807, "beta": 109.15}, "sites": [["La", "2m", 0.2395, 0, 0.7289], ["La", "2n", 0.253, 0.5, 0.2676], ["Sb", "1a", 0, 0, 0], ["As", "1f", 0, 0.5, 0.5], ["As", "1g", 0.5, 0, 0.5], ["Te", "1e", 0.5, 0.5, 0]], "relaxed_in": "r²SCAN+rVV10", "before_relaxation": {"source": "a calculated one from the Alexandria database", "space_group": "P2/m", "cell": {"a": 7.739, "b": 4.47, "c": 7.823, "beta": 109.2}, "sites": [["La", "2m", 0.2398, 0, 0.7291], ["La", "2n", 0.2532, 0.5, 0.2675], ["Sb", "1a", 0, 0, 0], ["As", "1f", 0, 0.5, 0.5], ["As", "1g", 0.5, 0, 0.5], ["Te", "1e", 0.5, 0.5, 0]]}}, "notes_on_the_results": {"notes": ["Through its 3 As and 2 Te, La1 shares edges with 8 La, and corners with 9 La (La–As/Te–La 92 to 180°). Through its 3 As and 1 Te, La2 shares edges with 5 La, and corners with 10 La (La–As/Te–La 92 to 180°). That count leaves out Sb.", "No lower state came from starting with parallel spins."], "on_the_method": {"known_error": "On compounds with a large volume per atom in our tests, it missed measured formation enthalpies by 0.06 eV per atom and volumes by 1.7% on average. Its competing phases and elements may have used any of our builds. Put on one zero, their energies agreed within 0.13 meV per atom in nine of ten, but about one magnetic run in fifty ended in another state."}}, "run_times": {"relaxation_and_ground_state": ["The learned potential PET-MAD, first guess at the structure, which DFT may not use (8 atoms): 9 s on 4 vCPUs (AMD EPYC).", "r²SCAN+rVV10 single point, 2 runs (8 atoms): 15 s (36 k-points, spin-polarised) and 18 s (120 k-points, light settings) on 4 vCPUs (Intel Xeon).", "r²SCAN+rVV10 single point, 3 runs (8 atoms): from 7 s (120 k-points, spin-polarised, light settings) to 20 s (336 k-points) on 16 vCPUs (Intel Xeon), summing to 43 s.", "r²SCAN+rVV10 relaxation (8 atoms, 144 k-points, 5 steps): 14 s on 16 vCPUs (Intel Xeon).", "r²SCAN+rVV10 single point with band energies (8 atoms, 180 k-points, bands at 265 k-points): 14 s on 16 vCPUs (AMD EPYC).", "r²SCAN+rVV10 single point with density of states (8 atoms, 80 k-points, 640-point k-mesh for the density of states): 10 s on 16 vCPUs (AMD EPYC).", "r²SCAN+rVV10+SOC single point with density of states (8 atoms, 80 k-points, 640-point k-mesh for the density of states): 32 s on 16 vCPUs (AMD EPYC).", "Together these used 33 vCPU-minutes."]}}